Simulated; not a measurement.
{"formula": "HgTe", "space_group": "Fm-3m", "property": "electron–phonon coupling and superconductivity", "method": {"name": "An attempt at harmonic phonons and their coupling to the electrons by linear response in r²SCAN, without spin–orbit coupling", "program": "dft", "known_error": "In our tests, several metals that have been made had an imaginary phonon in PBEsol, and of the 48 that didn't, three had one in r²SCAN."}, "notes": ["The second relaxation and the linear response have no dispersion forces.", "The remaining notes are on the crystal's structure and ground state.", "A real form can lie above another if it is made at high pressure or temperature. DFT can also misrank two forms, as r²SCAN puts rutile above anatase, and hcp Co above bcc."], "caution": "The crystal's structure or ground state is in some doubt; see the notes after the results.", "values": {"electron_phonon_coupling_lambda": null, "superconducting_temperature_K": null}, "structure": {"cell": {"a": 6.045}, "sites": [["Hg", "4a", 0, 0, 0], ["Te", "4b", 0.5, 0.5, 0.5]], "relaxed_in": "r²SCAN+rVV10", "starting_structure": "a calculated one from the Materials Project"}, "ground_state": {"method": "r²SCAN+rVV10", "program": "dft", "energy_above_hull_meV_per_atom": 94, "magnetic_order": "none"}, "notes_on_the_results": {"notes": ["No value is given. In r²SCAN it has an imaginary harmonic phonon, of 4.4i meV at q = (0.33, 0.33, 0.33) in the reciprocal axes of the cell that is given. The crystal may distort, or be held by its atoms' own motion, or the functional may be wrong. A mode this small can also come from too few k-points. Over the two modes of that frequency, Te has 98% of the atoms' mean square displacement. Of the mean square motion between Te and its nearest neighbours (Hg), 33% is along the bonds and the rest across them. The run stops at the first phonon past about 2.5i meV, so any that it hadn't reached may be more strongly imaginary. For the linear response, the crystal was first relaxed again in r²SCAN, where its volume is 2.3% larger. Spin–orbit coupling is left out, which may matter with Hg.", "The remaining notes are on the crystal's structure and ground state.", "The crystal's relaxation moved far from the starting structure.", "The crystal's relaxation began in space group Cmcm with 4 atoms in the primitive cell, and ended within 0.03 Å of the higher symmetry of space group Fm-3m.", "The crystal lies 94 meV per atom above another structure of this formula, a measured one (COD 1537778) in space group F-43m."]}, "run_times": {"this_property": ["r²SCAN single point (2 atoms, 6×6×6 k-mesh): 5 s on 4 vCPUs (AMD EPYC).", "r²SCAN relaxation, 2 runs (2 atoms): 9 s (12×12×12 k-mesh, 5 steps) and 9 s (16×16×16 k-mesh, 3 steps) on 4 vCPUs (AMD EPYC).", "r²SCAN DFPT electron–phonon coupling with its ground state, Boltzmann resistivity and Eliashberg equations, stopped early after an imaginary phonon (2 atoms, 9×9×9 k-mesh, 3×3×3 q-mesh): 68 s on 16 vCPUs (AMD EPYC).", "Together these used 20 vCPU-minutes."]}}